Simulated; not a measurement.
{"formula": "PdS", "space_group": "P4_2/m", "property": "orbital make-up of the electronic states", "method": {"name": "r²SCAN, with Löwdin's projections of the states", "program": "our DFT code", "known_error": "In our tests on 61 crystals, our DFT code and VASP agreed within 0.05 eV on a centre and 1 point on a share nine times in ten, but another choice of orbitals often changes a share by 10 to 60% of itself, and typically moves a centre by 0.1 eV, or by 0.3 for an early metal's d and 0.7 for a metal's p."}, "notes": ["Our DFT code projects the states on free atoms' orbitals, made orthogonal by Löwdin's method, and our own script averages over energy, so counts and shares are approximate.", "A shell's centre is the mean energy of the middle 80% of its filled states, over all its element's atoms, and its marks are the means around their 10% and 90% points. Its count includes its share of the bonds, so a formally empty shell has one too.", "Energies are from the valence-band top, and states are counted down to −12 eV, or −17 for S 3p. A shell may have gaps between its marks, so its centre is a mean and needn't be a level. Weight in a distant band can pull a mark far out, and the centre too.", "The shares of the highest filled and the lowest empty state are means over any states that are degenerate with them. Those within 0.3 eV can differ, since a flatter band nearby can outweigh that state.", "The rest of the states lies in shells that aren't named, such as most elements' outer s, or in no orbital, as between the atoms. Most metals' empty p shells aren't projected on, so their neighbours' counts and shares take in part of that weight."], "caution": "The crystal's structure or ground state is in some doubt; see the notes after the results.", "structure": {"cell": {"a": 6.474, "c": 6.636}, "sites": [["Pd", "2c", 0, 0.5, 0], ["Pd", "2e", 0, 0, 0.25], ["Pd", "4j", 0.468, 0.2574, 0], ["S", "8k", 0.193, 0.308, 0.2287]], "relaxed_in": "r²SCAN", "starting_structure": "a measured one from the Crystallography Open Database"}, "values": {"filled_shells": {"Pd 4d": {"electrons_per_atom": 8.9, "centre_eV": -2.45, "lower_mark_eV": -5.2, "upper_mark_eV": -0.7}, "S 3p": {"electrons_per_atom": 4.4, "centre_eV": -3.65, "lower_mark_eV": -5.9, "upper_mark_eV": -0.6}}, "shares_within_0.3_eV_of_the_valence_band_top_percent": {"Pd 4d": 60, "S 3p": 31, "the rest": 9}, "shares_within_0.3_eV_of_the_conduction_band_bottom_percent": {"Pd 4d": 53, "S 3p": 34, "the rest": 13}, "shares_of_the_highest_filled_state_percent": {"Pd 4d": 60, "S 3p": 33, "the rest": 6}, "shares_of_the_lowest_empty_state_percent": {"Pd 4d": 58, "S 3p": 28, "the rest": 13}}, "ground_state": {"method": "r²SCAN", "program": "our DFT code", "energy_above_hull_meV_per_atom": 0, "magnetic_order": "none"}, "notes_on_the_results": {"notes": ["The remaining notes are on the crystal's structure and ground state.", "In r²SCAN, a gap as narrow as this crystal's is often half the real one, or less."]}, "run_times": {"this_property": ["Our DFT code, r²SCAN single point with density of states (16 atoms, 5×5×5 k-mesh, 9×9×9 k-mesh for the density of states): 25 s on 16 vCPUs (Intel Xeon)."]}}